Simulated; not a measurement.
{"formula": "Hg2MoO4", "space_group": "C2/c", "property": "refractive index and optical absorption", "method": {"name": "r²SCAN+rVV10 by independent particles, moved to HSE06's gap, without excitons, local fields, phonons or spin–orbit coupling", "program": "dft", "known_error": "In our tests on 54 crystals with direct gaps over 1.2 eV, it missed the refractive index measured below the gap by 3% on average, while Abbe numbers were about a quarter too high, and absorption near the edge was often only half the measured."}, "notes": ["If p, d or f levels of Hg form a band edge, spin–orbit coupling mixes them, which can shrink the spread between polarisations.", "The onsets share the error of HSE06's gap. In our tests on 25 oxides of early transition metals to which it gave 2 to 4 eV, HSE06 missed the measured gap, mostly an edge of absorption, by 0.4 eV on average, and was usually too wide.", "Coordinates of k are in the reciprocal axes of the conventional cell.", "The remaining notes are on the crystal's structure and ground state.", "The gap in r²SCAN+rVV10 is typically 20 to 30% too narrow, by our tests."], "structure": {"cell": {"a": 8.694, "b": 11.555, "c": 4.885, "beta": 114.48}, "sites": [["Hg", "8f", 0.1403, 0.1075, 0.4822], ["Mo", "4e", 0, 0.6016, 0.25], ["O", "8f", 0.1345, 0.451, 0.1444], ["O", "8f", 0.1433, 0.305, 0.6983]], "relaxed_in": "r²SCAN+rVV10", "starting_structure": "a calculated one from the Materials Project"}, "values": {"refractive_index_at_long_wavelengths": 2.52, "electronic_permittivity": 6.37, "refractive_index_at_589_nm": 2.75, "refractive_index_at_589_nm_by_polarisation": {"along b": 2.47, "at 29° from a": 2.68, "at 54° from c": 3.08}, "birefringence_at_long_wavelengths": 0.431, "birefringence_at_589_nm": 0.604, "abbe_number": null, "onset_of_direct_absorption_at_1_per_μm_eV": 2.58, "onset_above_band_gap_eV": 0.11, "onset_of_direct_absorption_at_10_per_μm_eV": 3.11, "direct_absorption_at_589_nm_per_μm": 0, "efficiency_of_an_ideal_solar_cell_0.5_μm_thick_by_direct_absorption_percent": 10.2}, "ground_state": {"method": "r²SCAN+rVV10", "program": "dft", "energy_above_hull_meV_per_atom": 0, "magnetic_order": "none"}, "notes_on_the_results": {"notes": ["Every transition is moved up by 0.59 eV, which makes the least direct gap 2.57 eV, as in HSE06. The band gap in HSE06 is 2.47 eV, and without phonons nothing is absorbed between the two.", "The transition across r²SCAN+rVV10's least direct gap, at a point near k = (0.47, 0.01, −0.34), is allowed: its Kane energy 2|p|²/m is 1.72 eV, as a mean over polarisations.", "Some polarisation reaches 1 per μm at 2.57 eV, and at 2.91 eV all of them do, a spread of 0.35 eV. The first polarisation lies at 9° from c and the last at 9° from a, 83° apart.", "Up to 10 eV, the mean ε₂, smoothed, has peaks of 6.5 at 3.5 eV and 7.9 at 4.4 eV.", "The mean index rises by 0.2994 from 656 to 486 nm, for an Abbe number of 5.9, which doesn't count, since the crystal absorbs at or near those wavelengths.", "Sunlight (AM1.5G) offers 6.5 mA/cm² above the band gap of 2.47 eV, of which a film 500 nm thick on a mirror, with no reflection at its front, absorbs 5.1 by direct transitions. With only the radiative loss of a perfect absorber with that gap, a film's efficiency would be 10.2%."]}, "run_times": {"this_property": ["HSE06 single point with band energies (14 atoms, 45 k-points, bands at 9 k-points): 31 s on 16 vCPUs (AMD EPYC).", "r²SCAN+rVV10 single point with independent-particle optics, 2 runs (14 atoms, 90 k-points): 45 s (1 k-point for the optics, 32 empty bands) and 20 min (57 empty bands) on 4 vCPUs (Intel Xeon).", "Together these used 91 vCPU-minutes."]}}